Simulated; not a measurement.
{"material": "amorphous Hf₀.₆Al₀.₄O₁.₈ on GaSb", "family": "amorphous insulators on silicon, germanium and other cubic channels", "design": {"channel": "GaSb", "host": "Hf", "guest": "Al", "share": 0.4, "nitrogen": 0}, "what": "one cell of amorphous Hf₀.₆Al₀.₄O₁.₈", "formula": "Al16Hf24O72", "method": "Quenched from the melt with the learned potential PET-MAD, which also gave the vibrations, and relaxed with its cell in r²SCAN (our DFT code). The gap with vibrations is from one snapshot, so its difference from the gap at rest is noisy. A gap is at Γ. It passes over one filled level for every 20 anions, and up to as many empty ones that are spread over fewer than ten atoms. The optical permittivity is from r²SCAN in VASP.", "check_against_measurements": {"summary": "This method failed its check, against internal photoemission from one group on 12 channels and photoemission from seven groups on silicon. Between channels, a change in the insulator's conduction edge over the channel's valence edge was 0.68 eV off (root mean square), where 0.5 was allowed and predicting no change gives 0.70. A change of insulator was 0.69 eV off for electrons, against 0.64, and 0.87 for holes, against 0.92. Without silica, both were about twice as far off as predicting no change. Against internal photoemission, the conduction edges of insulators other than silica lay 0.5 eV too low on silicon, on average, and 0.5 eV too high on germanium. Barriers for holes were 0.7 eV too high on average, and Al₂O₃'s and HfO₂'s on silicon 0.9 to 2.3 eV too high. Nine of the alloy channels weren't compared, SiGe among them. The channel's gap, which the barrier for electrons subtracts, is unchecked, as are the density, the permittivity and the bonds.", "properties": {}}, "caveats": ["By our own rule, a cell is partly crystallised if its cations' strongest Bragg peak is over half a perfect crystal's. Glassy ones have 0.15 to 0.4 of it, and some lie between.", "The hybrid's gaps of these glasses can miss those of real films by about 2 eV either way. Silica's is 9.9 eV against a measured 8.9 (Afanas'ev and Stesmans, 2000)."], "quench_ps": 14.4, "partly_crystallised": false, "density_g_cm3": 6.676, "optical_permittivity_zz": 3.473, "gap_ev": {"r2scan": 4.869, "hse06": 5.969, "dielectric_dependent_pbe0": 7.09, "dielectric_dependent_pbe0_with_vibrations": 6.767}, "cations": {"Al": {"anions_around": 4.375, "median_bond_angstrom": 1.807}, "Hf": {"anions_around": 6.208, "median_bond_angstrom": 2.097}}, "largest_force_left_ev_angstrom": 0.031, "structure_from_learned_potential": {"lattice_angstrom": [[11.386, 0.0, 0.0], [0.0, 11.386, 0.0], [0.0, 0.0, 11.386]], "sites_fractional": [["Hf", 0.1745, 0.2236, 0.8681], ["Al", 0.9254, 0.383, 0.264], ["O", 0.4744, 0.7899, 0.0786], ["Hf", 0.5963, 0.7125, 0.39], ["O", 0.3038, 0.2983, 0.477], ["O", 0.453, 0.505, 0.6412], ["Hf", 0.9611, 0.0577, 0.8353], ["Hf", 0.667, 0.0001, 0.8987], ["Hf", 0.6506, 0.4411, 0.307], ["O", 0.9221, 0.3889, 0.1115], ["Hf", 0.9268, 0.6954, 0.3113], ["O", 0.1495, 0.5143, 0.465], ["O", 0.1156, 0.0992, 0.7393], ["O", 0.3211, 0.6755, 0.2262], ["O", 0.0574, 0.5547, 0.0173], ["O", 0.4801, 0.8409, 0.3435], ["O", 0.6962, 0.2425, 0.0915], ["O", 0.1851, 0.2779, 0.0366], ["O", 0.0987, 0.6566, 0.2727], ["Hf", 0.7778, 0.3138, 0.5138], ["O", 0.3498, 0.0134, 0.3549], ["O", 0.2693, 0.454, 0.1839], ["O", 0.5119, 0.9683, 0.5942], ["Hf", 0.5687, 0.3731, 0.0486], ["O", 0.9813, 0.9065, 0.9128], ["Hf", 0.024, 0.5587, 0.5818], ["O", 0.1308, 0.0615, 0.9903], ["O", 0.3606, 0.5082, 0.3813], ["O", 0.4302, 0.2538, 0.0482], ["O", 0.8743, 0.6708, 0.9108], ["O", 0.9466, 0.8815, 0.3349], ["Hf", 0.1702, 0.6653, 0.1024], ["Hf", 0.7102, 0.7274, 0.865], ["Al", 0.4284, 0.0935, 0.9947], ["O", 0.9611, 0.6825, 0.4897], ["O", 0.1405, 0.6462, 0.7014], ["Hf", 0.5058, 0.6613, 0.6782], ["Hf", 0.8447, 0.55, 0.0638], ["O", 0.9384, 0.1605, 0.1258], ["Al", 0.3933, 0.1256, 0.261], ["Al", 0.6561, 0.9032, 0.6043], ["Hf", 0.8084, 0.4712, 0.7548], ["O", 0.6796, 0.8802, 0.7566], ["O", 0.3742, 0.7197, 0.5054], ["O", 0.2607, 0.8388, 0.0623], ["O", 0.8039, 0.1081, 0.9082], ["Al", 0.5497, 0.6537, 0.0876], ["O", 0.4552, 0.962, 0.8769], ["O", 0.6353, 0.5502, 0.4415], ["Hf", 0.4496, 0.3755, 0.5274], ["Al", 0.3084, 0.3212, 0.1143], ["O", 0.0601, 0.3196, 0.3031], ["O", 0.4705, 0.2554, 0.6622], ["O", 0.7489, 0.7707, 0.3391], ["Al", 0.6472, 0.1136, 0.1741], ["Al", 0.8986, 0.0309, 0.5475], ["O", 0.8786, 0.5317, 0.277], ["Al", 0.1327, 0.9033, 0.977], ["Hf", 0.1301, 0.539, 0.857], ["O", 0.6817, 0.6387, 0.0144], ["Al", 0.4105, 0.5273, 0.2219], ["O", 0.5378, 0.1556, 0.2681], ["O", 0.9807, 0.5098, 0.7558], ["O", 0.8988, 0.9959, 0.6928], ["O", 0.7413, 0.0156, 0.2397], ["O", 0.2018, 0.8714, 0.5958], ["O", 0.4625, 0.526, 0.0629], ["O", 0.2212, 0.8387, 0.3656], ["O", 0.9929, 0.2333, 0.8852], ["O", 0.6041, 0.3267, 0.4597], ["Hf", 0.3785, 0.796, 0.9161], ["Al", 0.0894, 0.9357, 0.3625], ["O", 0.2573, 0.6424, 0.9375], ["O", 0.88, 0.4479, 0.571], ["O", 0.058, 0.7928, 0.0642], ["O", 0.7971, 0.3338, 0.3375], ["O", 0.0516, 0.0153, 0.497], ["Hf", 0.8566, 0.2603, 0.0092], ["O", 0.5288, 0.704, 0.8561], ["Al", 0.5929, 0.278, 0.7596], ["Al", 0.1581, 0.021, 0.6137], ["O", 0.8152, 0.4237, 0.9214], ["Al", 0.9079, 0.7987, 0.0065], ["O", 0.3415, 0.1483, 0.8635], ["Al", 0.7928, 0.9214, 0.3408], ["O", 0.579, 0.0584, 0.0381], ["O", 0.3666, 0.7545, 0.7328], ["O", 0.8644, 0.1743, 0.5223], ["O", 0.768, 0.9506, 0.4989], ["Hf", 0.3675, 0.9066, 0.4914], ["O", 0.1979, 0.3873, 0.8175], ["O", 0.7611, 0.8668, 0.9721], ["Hf", 0.1045, 0.1522, 0.1474], ["O", 0.7001, 0.4653, 0.138], ["O", 0.8721, 0.7126, 0.1377], ["O", 0.368, 0.0351, 0.1289], ["O", 0.3079, 0.0587, 0.5962], ["Hf", 0.2499, 0.6569, 0.3933], ["O", 0.5793, 0.3665, 0.8793], ["O", 0.2784, 0.2325, 0.2425], ["Al", 0.2161, 0.7795, 0.7156], ["O", 0.1311, 0.0183, 0.2444], ["O", 0.6975, 0.6035, 0.7321], ["Hf", 0.4327, 0.0831, 0.7202], ["O", 0.5507, 0.6185, 0.2431], ["O", 0.719, 0.3308, 0.6879], ["O", 0.6064, 0.7601, 0.5648], ["Hf", 0.2187, 0.378, 0.3529], ["O", 0.4992, 0.3915, 0.2366], ["O", 0.2118, 0.8626, 0.8465], ["Hf", 0.3596, 0.8729, 0.2116], ["O", 0.5995, 0.1242, 0.7823]]}, "structure_after_r2scan": {"lattice_angstrom": [[11.2, 0.259, 0.05], [0.259, 11.656, 0.045], [0.05, 0.045, 11.186]], "sites_fractional": [["Hf", 0.176, 0.2427, 0.8501], ["Al", 0.9243, 0.3937, 0.2791], ["O", 0.4702, 0.7883, 0.0706], ["Hf", 0.5796, 0.7169, 0.391], ["O", 0.3171, 0.3055, 0.4755], ["O", 0.4496, 0.5029, 0.6541], ["Hf", 0.9815, 0.0605, 0.839], ["Hf", 0.6803, 0.0049, 0.9004], ["Hf", 0.6599, 0.4513, 0.3156], ["O", 0.9285, 0.3906, 0.1243], ["Hf", 0.9167, 0.6911, 0.3169], ["O", 0.1617, 0.5263, 0.4805], ["O", 0.1232, 0.1252, 0.7294], ["O", 0.3193, 0.6698, 0.224], ["O", 0.0531, 0.5498, 0.0253], ["O", 0.4717, 0.8482, 0.3322], ["O", 0.7017, 0.2377, 0.0965], ["O", 0.1868, 0.2682, 0.0283], ["O", 0.0942, 0.65, 0.2818], ["Hf", 0.7885, 0.3002, 0.5188], ["O", 0.3333, 0.0184, 0.3558], ["O", 0.2707, 0.4525, 0.1827], ["O", 0.5132, 0.9701, 0.589], ["Hf", 0.5716, 0.3735, 0.0536], ["O", 0.9683, 0.9109, 0.9232], ["Hf", 0.0166, 0.5537, 0.5837], ["O", 0.127, 0.0499, 0.97], ["O", 0.3629, 0.511, 0.381], ["O", 0.4318, 0.2585, 0.054], ["O", 0.8827, 0.675, 0.9087], ["O", 0.9462, 0.8709, 0.3299], ["Hf", 0.1706, 0.6552, 0.1035], ["Hf", 0.7154, 0.7312, 0.8556], ["Al", 0.4275, 0.1024, 0.9904], ["O", 0.9408, 0.6754, 0.4974], ["O", 0.1236, 0.6528, 0.7003], ["Hf", 0.5061, 0.6567, 0.6684], ["Hf", 0.846, 0.5482, 0.0594], ["O", 0.9636, 0.1656, 0.1372], ["Al", 0.3847, 0.1281, 0.2658], ["Al", 0.6585, 0.9012, 0.6025], ["Hf", 0.8016, 0.4603, 0.7538], ["O", 0.7009, 0.8913, 0.7535], ["O", 0.3946, 0.7187, 0.4983], ["O", 0.258, 0.8417, 0.0537], ["O", 0.8159, 0.107, 0.9064], ["Al", 0.5497, 0.6546, 0.083], ["O", 0.4444, 0.9683, 0.8722], ["O", 0.5973, 0.5525, 0.4555], ["Hf", 0.4581, 0.3916, 0.5239], ["Al", 0.2999, 0.32, 0.1131], ["O", 0.0521, 0.3554, 0.3541], ["O", 0.4717, 0.2574, 0.6561], ["O", 0.7384, 0.7753, 0.3429], ["Al", 0.6449, 0.1145, 0.1763], ["Al", 0.9106, 0.0165, 0.5482], ["O", 0.8512, 0.5335, 0.2969], ["Al", 0.1236, 0.8919, 0.9757], ["Hf", 0.1191, 0.5498, 0.8563], ["O", 0.6826, 0.6355, 0.0032], ["Al", 0.4138, 0.5269, 0.2203], ["O", 0.5306, 0.1514, 0.273], ["O", 0.971, 0.5098, 0.7571], ["O", 0.9822, 0.9744, 0.6808], ["O", 0.7451, 0.017, 0.2405], ["O", 0.1995, 0.8678, 0.5871], ["O", 0.4656, 0.5293, 0.062], ["O", 0.224, 0.8334, 0.3622], ["O", 0.9952, 0.2347, 0.8883], ["O", 0.6168, 0.3329, 0.4639], ["Hf", 0.3795, 0.809, 0.9058], ["Al", 0.0886, 0.9269, 0.3497], ["O", 0.2469, 0.6417, 0.9368], ["O", 0.8808, 0.4352, 0.5728], ["O", 0.0555, 0.7833, 0.0657], ["O", 0.8014, 0.3265, 0.3399], ["O", 0.0557, 0.0188, 0.4725], ["Hf", 0.8672, 0.2632, 0.0223], ["O", 0.5345, 0.7213, 0.8417], ["Al", 0.5899, 0.2736, 0.7601], ["Al", 0.1395, 0.0147, 0.6166], ["O", 0.8216, 0.4198, 0.9253], ["Al", 0.9023, 0.7958, 0.0114], ["O", 0.3447, 0.1633, 0.8593], ["Al", 0.79, 0.9174, 0.3419], ["O", 0.5783, 0.0621, 0.037], ["O", 0.3582, 0.745, 0.7279], ["O", 0.861, 0.156, 0.5595], ["O", 0.778, 0.9462, 0.504], ["Hf", 0.3628, 0.9102, 0.4918], ["O", 0.1941, 0.4029, 0.8084], ["O", 0.7513, 0.8601, 0.9785], ["Hf", 0.13, 0.1281, 0.13], ["O", 0.7036, 0.4616, 0.1355], ["O", 0.867, 0.7044, 0.1401], ["O", 0.3527, 0.049, 0.1237], ["O", 0.2985, 0.0487, 0.5993], ["Hf", 0.2529, 0.6577, 0.3972], ["O", 0.5821, 0.3618, 0.8811], ["O", 0.2625, 0.2328, 0.2433], ["Al", 0.2055, 0.7765, 0.7101], ["O", 0.1454, 0.9809, 0.2167], ["O", 0.6982, 0.5988, 0.7311], ["Hf", 0.4303, 0.0911, 0.7101], ["O", 0.5573, 0.6198, 0.2412], ["O", 0.7179, 0.3239, 0.6895], ["O", 0.6142, 0.7632, 0.5667], ["Hf", 0.22, 0.3874, 0.3604], ["O", 0.5104, 0.3965, 0.2433], ["O", 0.1991, 0.8612, 0.8382], ["Hf", 0.3394, 0.8831, 0.2077], ["O", 0.598, 0.1226, 0.784]]}, "run_times": ["r²SCAN and HSE06 on the channel's crystal in our DFT code (8 atoms): 64 s on 16 vCPUs (AMD EPYC).", "melt, quench and vibrations of the glass with PET-MAD, 6 runs (112 atoms): 1,629 to 2,533 s each on 4 vCPUs (AMD EPYC).", "r²SCAN relaxation of the glass in our DFT code, 6 runs (112 atoms): 223 to 724 s each on 16 vCPUs (AMD EPYC, Intel Xeon).", "levels of the glass in our DFT code, once with HSE06 and twice with dielectric-dependent PBE0, 6 runs (112 atoms): 414 to 774 s each on 16 vCPUs (AMD EPYC, Intel Xeon).", "melt and quench of the insulator on the channel with PET-MAD, 10 runs (268 atoms): 626 to 1,908 s each on 16 vCPUs (AMD EPYC, Intel Xeon).", "r²SCAN relaxation of the stack in our DFT code, 10 runs (268 atoms): 408 to 962 s each on 16 vCPUs (AMD EPYC, Intel Xeon)."]}